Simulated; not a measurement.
{"formula": "CrAlP", "space_group": "I4mm", "property": "relaxed structure and formation energy", "method": {"name": "r²SCAN", "program": "dft", "known_error": "On compounds other than oxides and halides in our tests, it missed measured formation enthalpies by 0.06 eV per atom and volumes by 1.6% on average. Its competing phases and elements may have used any of our builds. Put on one zero, their energies agreed within 0.13 meV per atom in nine of ten, but about one magnetic run in fifty ended in another state."}, "notes": ["A learned potential took the relaxation's first steps, and DFT finished it. No distortion of lower symmetry was looked for, except any that an order of spins or orbitals brings, so the crystal may be unstable against one.", "The hull is built from a list of measured and predicted phases of these elements, in the same method. Most of those were relaxed by a learned potential and then loosely by DFT, which in a few left the potential's cell as it was.", "In our tests the cohesive energies of 22 transition metals missed by 0.4 eV per atom on average, and a compound carries its elements' errors in proportion.", "Our list of phases has no other structure of this formula, so none was compared.", "r²SCAN puts the magnetic metals Cr, Fe and Co too low in energy beside many of their compounds, so one that has been made can seem unstable, most of all where that element is among its competing phases. In our tests, the formation energies of CoSb, Co₂P, Zr₂Co, HfCo₂, FeGe, FeSi and Cr₃Si lay about 0.1 to 0.2 eV per atom above measured ones, but those of Pt's alloys with Cr or Fe (CrPt₃, FePt, FePt₃ and Fe₃Pt) lay about as far below."], "caution": "Some of these results are doubtful; see the notes after them.", "structure": {"cell": {"a": 3.032, "c": 7.942}, "sites": [["Cr", "2a", 0, 0, 0], ["Al", "2a", 0, 0, 0.3156], ["P", "2a", 0, 0, 0.6308]], "relaxed_in": "r²SCAN", "before_relaxation": {"source": "a calculated one from the Alexandria database", "space_group": "I4mm", "cell": {"a": 3.047, "c": 8.045}, "sites": [["Cr", "2a", 0, 0, 0], ["Al", "2a", 0, 0, 0.3144], ["P", "2a", 0, 0, 0.6294]]}}, "values": {"formation_energy_eV_per_atom": -0.31, "energy_above_hull_meV_per_atom": 208, "cohesive_energy_eV_per_atom": 3.8, "band_gap_eV": 0.14, "gap_is_direct": false, "least_direct_gap_eV": 0.51, "density_g_per_cm3": 5.0, "volume_Å3_per_atom": 12.17, "magnetic_order": "none", "dimensions_of_bonding": 3, "is_polar": true, "nearest_neighbours_Å": {"Cr–P": 2.38, "Al–P": 2.5}, "neighbours": {"Cr": "5 P (4 at 2.38 and 1 at 2.93 Å), 5 Al (1 at 2.51 and 4 at 2.60 Å) and 4 Cr at 3.03 Å", "Al": "5 P (1 at 2.50 and 4 at 2.60 Å), 5 Cr (1 at 2.51 and 4 at 2.60 Å) and 4 Al at 3.03 Å", "P": "5 Cr (4 at 2.38 and 1 at 2.93 Å) and 5 Al (1 at 2.50 and 4 at 2.60 Å)"}, "lowest_mixture_of_other_formulas": [{"formula": "AlP", "space_group": "F-43m", "share_of_atoms": 0.444, "formation_energy_eV_per_atom": -0.746, "structure_is_from": "the Materials Project"}, {"formula": "Cr2P", "space_group": "P-62m", "share_of_atoms": 0.333, "formation_energy_eV_per_atom": -0.406, "structure_is_from": "the Materials Project"}, {"formula": "CrAl", "space_group": "Pm-3m", "share_of_atoms": 0.222, "formation_energy_eV_per_atom": -0.232, "structure_is_by_analogy": true}], "energy_above_that_mixture_meV_per_atom": 208}, "notes_on_the_results": {"notes": ["With a gap as narrow as this crystal's, r²SCAN can put the wrong valley lowest, as it does in Ge.", "Through its 5 P, Cr shares a face with 1 Al, edges with 4 Cr and 8 Al, and corners with 12 Cr (Cr–P–Cr 116 to 128°) and 5 Al. Through its 5 P, Al shares a face with 1 Cr, edges with 8 Cr and 4 Al, and corners with 5 Cr and 12 Al (Al–P–Al 111 to 124°).", "The formation energy is relative to antiferromagnetic bcc Cr, fcc Al and black P (measured enthalpies usually start from red P or else from white P, which lies higher).", "No lower state came from starting with parallel or opposed spins.", "The band gap is indirect, from the zone-boundary point k = (0, 0, 1) to a point near k = (0.19, 0, 1). The least direct gap lies at a point near k = (0.17, 0, 1). Here k is in the reciprocal axes of the conventional cell.", "In r²SCAN, a gap as narrow as this crystal's is often half the real one, or less."]}, "run_times": {"relaxation_and_ground_state": ["The learned potential PET-OMat, first guess at the structure, which DFT may not use (3 atoms): 10 s on 4 vCPUs (AMD EPYC).", "r²SCAN single point, 16 runs: from 4 s (3 atoms, 288 k-points, light settings) to 20 s (6 atoms, 512 k-points, spin-polarised, light settings) on 4 vCPUs (AMD EPYC), summing to 2.1 min.", "r²SCAN relaxation (3 atoms, 512 k-points, 6 steps): 6 s on 4 vCPUs (AMD EPYC).", "r²SCAN relaxation, 2 runs (6 atoms, 432 k-points, spin-polarised, 8 steps): 12 to 13 s each on 16 vCPUs (AMD EPYC).", "r²SCAN single point with band energies, 3 runs (3 atoms, 576 k-points): from 5 s (bands at 46 k-points) to 7 s (bands at 285 k-points) on 4 vCPUs (AMD EPYC), summing to 17 s.", "Together these used 17 vCPU-minutes."]}}